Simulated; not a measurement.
{"formula": "BaAg3", "space_group": "Pnma", "property": "plasma frequency and Fermi velocity", "method": {"name": "r²SCAN", "program": "The DFT code and BoltzTraP2 26.3.1", "known_error": "In our tests on 28 metals, its plasma frequencies missed the measured ones by 13% in the median and were mostly too high, most of all in the magnets Fe and FeSn, at 1.7 and 2.6 times the measured."}, "notes": ["BoltzTraP2 interpolated the bands from 240 irreducible k-points. The sums over the Fermi surface are at 300 K, without spin–orbit coupling. The plasma frequency is Drude's, unscreened. All electrons are taken to have one mean free path λ, which isn't calculated. Correlations that make electrons heavier are left out."], "values": {"plasma_frequency_eV": 3.4, "rms_fermi_velocity_1e5_m_per_s": 5.73, "resistivity_times_mean_free_path_1e-16_ohm_m2": 25.7, "lowest_plasma_frequency_eV": 3.09, "highest_plasma_frequency_eV": 3.94, "resistivity_times_mean_free_path_along_best_axis_1e-16_ohm_m2": 20.0, "resistivity_times_mean_free_path_along_worst_axis_1e-16_ohm_m2": 31.4}, "structure": {"cell": {"a": 8.398, "b": 7.701, "c": 6.297}, "sites": [["Ba", "4c", 0.029, 0.25, 0.1225], ["Ag", "4c", 0.3641, 0.25, 0.8513], ["Ag", "8d", 0.157, 0.0635, 0.5811]], "relaxed_in": "r²SCAN", "starting_structure": "a calculated one from the Alexandria database"}, "ground_state": {"method": "r²SCAN", "program": "dft", "energy_above_hull_meV_per_atom": 27, "magnetic_order": "none"}, "notes_on_the_results": {"notes": ["The plasma frequency is 3.94 eV along b, 3.11 along c and 3.09 along a, with a root mean square of 3.40. On their own k-mesh, these sums have 0.34 states per eV and atom at the Fermi level.", "The resistivity times λ is 20.0 × 10⁻¹⁶ Ω m² along b, 28.5 along c and 31.4 along a, with a harmonic mean of 25.7."]}, "run_times": {"this_property": ["r²SCAN single point with band energies, 5 runs (16 atoms, 120 k-points): from 18 s (bands at 42 k-points) to 75 s (bands at 320 k-points) on 16 vCPUs (Intel Xeon), summing to 3.3 min.", "BoltzTraP2, band interpolation and Boltzmann transport, 3 runs (16 atoms): from 4 s (5 bands, 42 irreducible k-points) to 4 s (6 bands, 240 irreducible k-points) on 4 vCPUs (AMD EPYC), summing to 12 s.", "Together these used 53 vCPU-minutes."]}}